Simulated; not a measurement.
{"property": "XPS core-level shifts at a defect", "host": "bixbyite Y₂O₃", "formula": "Y2O3", "space_group": "Ia-3", "defect": "Zr on a site of Y", "symbol": "Zr_Y(-1)", "charge": -1, "series": ["Core-level shifts of Zr in bixbyite Y₂O₃", "Core-level shifts of the host's atoms around a guest on a site of Y in bixbyite Y₂O₃"], "method": "Every value is calculated by DFT, and not measured, in the plane-wave PAW program VASP 6.6.1. The cell has 160 sites, on a lattice from r²SCAN in our DFT code, with one mean-value k-point, a cutoff of 410 eV and the PAW files O, Y_sv and Zr_sv. The start is the lowest state of this charge in an earlier search of many sites, shapes and spins, in r²SCAN and HSE06. Its relaxation is in the meta-GGA r²SCAN, as a closed shell. That state's bonds, charges and core levels are used to choose at most three atoms, within 5.5 Å of the defect. On that structure, r²SCAN, the screened hybrid HSE06 and the GGA PBEsol give each one's binding energy as the difference of two total energies (ΔSCF), without and with a whole core hole. Its electron leaves the cell, the valence electrons relax, and the atoms and the other core electrons are held. The hole has no spin, and there is no spin–orbit coupling. Such an energy holds a constant of the PAW file, so only its shift is given, from a reference in the same supercell. Our own code aligns each cell with the perfect one by its far atoms' core levels, and takes out the potential of a charged defect's images, as Kumagai and Oba's point charges (Phys. Rev. B 89, 195205) in the crystal's calculated static permittivity. Bader charges are from critic2, with the smooth valence density summed in the whole density's basins, so they can differ from all-electron ones. The warm-ups start from neutral atoms' density, which in a charged cell draws a harmless warning from VASP's mixer (BRMIX).", "definitions": "A positive shift is to a higher binding energy. It's that between two peaks of one sample, with one Fermi level, in the limit of few defects. A defect that moves the Fermi level also moves all the peaks together, which isn't counted. A charged defect's own potential is counted, with no screening by free carriers or by a nearby defect of the other sign. The initial-state part is from the Kohn–Sham core level in the ground state, and the screening part is the rest, which is negative where the electrons screen the hole better than at the reference. The final state is the one that an SCF with a closed shell reached, and there are no satellites, widths or intensities. Few atoms lie beside a dilute defect, so a shift doesn't show that its peak could be seen. A small v is a vacancy.", "lab_check": "This method missed its lab check, whose mark was a mean miss of 25%. On 36 shifts of a host's atom with one or two known bonds changed, r²SCAN's mean miss was 0.63 eV, or 56% of the measured shifts' mean size (59% in HSE06 and 52% in PBEsol). Of the 34 that were measured at 0.3 eV or more, it gave 33 the right sign and 1 almost no shift, but it gave the smaller shift of Si–H in silicon the wrong sign. All are lines of O, C, Si, Ge or As, so no metal's line was checked, and none was measured at a lone defect in a bulk crystal. They are of the same bond at a surface, at an interface or in a film, where its strain, screening and charge differ. Our shift was too large in 13 of the 14 where our defect was charged (mostly O–H), and too small in 15 of the 22 where it was neutral. On 6 shifts between two forms of a guest, mostly in heavily doped or implanted samples, r²SCAN's mean miss was 2.55 eV (89%), with every sign right. Most of that miss is from two shifts in SiO₂ between forms of opposite charge, which it made about 2.5 times too large.", "known_error": "In our tests in r²SCAN, a cell about twice as large moved 35 shifts at 16 charged defects by a mean 0.02 eV (1.5% of their mean size) and at most 0.08, and 12 shifts at 6 neutral ones by a mean 0.04 eV (6%) and at most 0.15, at a deep defect in silicon. A cutoff of 600 eV with harder PAW files for the light elements moved 20 shifts by a mean 0.01 eV (0.7%). Like atoms' core levels in the perfect cells differ by up to 0.04 eV, and mostly by under 0.01, so a shift of under 0.1 eV means little. Searching 61 defects again, with three times the random moves, found a lower state at 7 of their 183 stable charges (4%).", "lines": [{"line": "Zr 3d", "atom": "Zr1", "which": "the defect's own Zr", "neighbours_in_r²SCAN": "6 O at 2.11 to 2.74 Å", "Bader_charge_in_r²SCAN_e": 1.79, "against": "the line of Zr_Y(+1) in the same crystal", "shift_eV": {"r²SCAN": -2.07, "HSE06": -2.31, "PBEsol": -1.75}, "agreement_between_methods": "The three methods agree on the sign. They span 0.56 eV, or 27% of their mean size.", "parts_in_r²SCAN_eV": {"initial_state": -1.32, "screening": -0.75}, "alignment_and_images_included_in_r²SCAN_eV": -0.45, "reference_sites_in_r²SCAN": [{"neighbours": "6 O at 2.11 to 2.21 Å", "Bader_charge_e": 2.61}]}, {"line": "O 1s", "atom": "O7", "which": "the O whose bonds the defect changes most, or one of several such, which is on or near a site of its own, 2.7 Å from the nearest part of the defect", "neighbours_in_r²SCAN": "3 Y at 2.19 to 2.28 Å and 1 Zr at 2.74 Å", "Bader_charge_in_r²SCAN_e": -1.45, "against": "the line of O in the perfect crystal", "shift_eV": {"r²SCAN": -0.77, "HSE06": -0.8, "PBEsol": -0.74}, "agreement_between_methods": "The three methods agree on the sign. They span 0.06 eV, or 8% of their mean size.", "parts_in_r²SCAN_eV": {"initial_state": -0.59, "screening": -0.18}, "alignment_and_images_included_in_r²SCAN_eV": -0.17, "reference_sites_in_r²SCAN": [{"neighbours": "4 Y at 2.25 to 2.33 Å", "Bader_charge_e": -1.47}]}, {"line": "Y 3d", "atom": "Y11", "which": "of the Y at and around the defect, the one with the largest initial-state shift, which is on or near a site of its own, 3.5 Å from the nearest part of the defect", "neighbours_in_r²SCAN": "6 O at 2.24 to 2.45 Å", "Bader_charge_in_r²SCAN_e": 2.09, "against": "the line of Y on the same kind of site in the perfect crystal", "shift_eV": {"r²SCAN": -1.0, "HSE06": -1.07, "PBEsol": -0.91}, "shift_from_the_mean_line_of_all_its_sites_eV": {"r²SCAN": -1.03, "HSE06": -1.09, "PBEsol": -0.93}, "agreement_between_methods": "The three methods agree on the sign. They span 0.16 eV, or 16% of their mean size.", "parts_in_r²SCAN_eV": {"initial_state": -0.44, "screening": -0.56}, "alignment_and_images_included_in_r²SCAN_eV": -0.17, "reference_sites_in_r²SCAN": [{"share": 0.25, "neighbours": "6 O at 2.28 Å", "Bader_charge_e": 2.21, "shift_from_the_mean_eV": 0.08}, {"is_this_atom's": true, "share": 0.75, "neighbours": "6 O at 2.25 to 2.33 Å", "Bader_charge_e": 2.2, "shift_from_the_mean_eV": -0.03}]}], "structure_in_r²SCAN": {"shape": "One Zr lies 0.37 Å from a 6-fold site of Y, with 6 O at 2.11 to 2.74 Å. The site of Y that holds Zr is of kind 2 of 2, which has 6 O at 2.25 to 2.33 Å in the perfect crystal.", "largest_force_eV_per_Å": 0.03, "triplet_above_the_closed_shell_at_this_structure_and_k_point_eV": 0.69, "nearest_and_most_shifted_atoms": {"columns": "atom, x, y and z (Å from the defect's middle), Bader charge (e), and initial-state shift (eV; O 1s, Y 3d and Zr 3d) from its own site in the perfect crystal, or for one of the defect's own atoms from its reference", "rows": ["Zr1 0.000 0.000 0.000 +1.79 -1.32", "O2 1.460 -1.389 0.622 -1.44 -0.07", "O3 -0.851 -1.388 -1.340 -1.45 +0.02", "O4 -1.446 1.091 1.106 -1.43 -0.04", "O5 1.359 1.327 1.166 -1.46 +0.03", "O6 -1.013 1.353 -1.627 -1.46 -0.16", "O7 1.912 0.993 -1.690 -1.45 -0.59", "Y8 -0.154 2.483 2.392 +2.19 -0.17", "Y9 2.860 -0.190 2.014 +2.19 -0.17", "Y10 -2.442 2.509 -0.281 +2.21 -0.28", "Y11 -2.308 -0.305 2.658 +2.09 -0.44", "Y12 -2.423 -0.175 -2.569 +2.19 -0.16", "Y13 0.471 -2.707 2.276 +2.10 -0.39", "Y14 -2.335 -2.734 -0.146 +2.11 -0.35", "Y15 2.828 2.431 -0.294 +2.21 -0.20", "Y16 0.571 2.406 -2.867 +2.20 -0.18", "O17 -3.586 -1.329 1.129 -1.47 -0.33", "O18 -1.043 -1.886 3.694 -1.46 -0.42", "Y19 2.878 -0.185 -3.267 +2.19 -0.32", "O20 -3.804 1.429 3.530 -1.47 -0.38"]}, "references": {"Zr_Y(+1)": "One Zr lies on a 6-fold site of Y, with 6 O at 2.11 to 2.21 Å. The site of Y that holds Zr is of kind 2 of 2, which has 6 O at 2.25 to 2.33 Å in the perfect crystal."}, "primitive_cell_Å": ["5.3045 5.3045 5.3045", "5.3045 -5.3045 -5.3045", "-5.3045 5.3045 -5.3045"], "supercell_matrix": [[-1, 1, 0], [0, -1, 1], [1, 2, 1]], "nearest_image_Å": 15}, "run_times": ["r²SCAN relaxation in VASP, with core levels and a triplet's single point, 2 runs (160 atoms): 1,080 to 2,057 s each on 16 vCPUs (AMD EPYC, Intel Xeon).", "r²SCAN relaxation of the perfect cell in VASP, with core levels and Bader charges (160 atoms): 566 s on 16 vCPUs (AMD EPYC).", "r²SCAN single point in VASP, and its Bader charges in critic2, 3 runs (160 atoms): 595 to 779 s each on 16 vCPUs (AMD EPYC, Intel Xeon).", "r²SCAN single points without a core hole and with each, in VASP, from a semilocal warm-up, 4 runs (160 atoms): 897 to 3,636 s each on 16 vCPUs (AMD EPYC, Intel Xeon).", "HSE06 single point without a core hole, in VASP, from a semilocal warm-up, 3 runs (160 atoms): 3,100 to 3,844 s each on 16 vCPUs (AMD EPYC, Intel Xeon).", "HSE06 single point with a core hole, in VASP, from a semilocal warm-up, 7 runs (160 atoms): 2,457 to 4,084 s each on 16 vCPUs (AMD EPYC, Intel Xeon).", "PBEsol single points without a core hole and with each, in VASP, from a semilocal warm-up, 4 runs (160 atoms): 494 to 1,552 s each on 16 vCPUs (AMD EPYC).", "PBEsol single point without a core hole, in VASP, from a semilocal warm-up (160 atoms): 256 s on 16 vCPUs (AMD EPYC)."]}